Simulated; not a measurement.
{"property": "capture of carriers at a defect's level", "host": "β-Si₃N₄", "formula": "Si3N4", "space_group": "P6_3/m", "defect": "an interstitial C", "symbol": "C_i", "level": "(-1/-2)", "method": "Every value is calculated by DFT, and not measured, in our plane-wave PAW DFT code. Each is under its method's name: the screened hybrid HSE06; DD-r²SCAN, which is r²SCAN with a share of 1/ε∞ = 0.248 of unscreened exact exchange; the middle-range hybrid HISS; or plain r²SCAN, whose gap is too narrow. The cell has 168 sites, on r²SCAN's lattice, with one mean-value k-point and smooth cutoffs centred on 480 eV (HSE06 and HISS) and 510 eV (DD-r²SCAN and r²SCAN). Each charge's start came from a search of many sites, shapes and spins in r²SCAN and HSE06. HSE06 relaxed those starts. To find two states that a downhill path joins, one charge's structure is then given the other charge and relaxed. Each method relaxed both states at those spins, and followed each along the line through the minima, with closed shells kept unpolarised. Lower electronic states were searched for at both minima's structures, and not at the other points. The points take a looser SCF tolerance than the default, which moved a test's energy by under 0.2 meV. Where the carrier leaves its orbital on the defect, the difference of the two curves is extended as a straight line. Levels have Kumagai and Oba's correction (Phys. Rev. B 89, 195205), and count from that method's own band edges. The ions beyond the cell are added, as a second vibration that a point charge displaces, to the relaxation energies, Huang–Rhys factors, light, barriers and cross-sections. Cross-sections follow Alkauskas, Yan and Van de Walle (Phys. Rev. B 90, 075202), on each method's anharmonic curves. All take HSE06's electron–phonon coupling with the bands within 26 meV of the edge, uncorrected for the cell's charge, and a point charge's Sommerfeld factor at HSE06's harmonic mean mass. That analysis is by our own code. There is no spin–orbit coupling, dispersion term, vibrational entropy or narrowing of the gap by vibrations.", "lab_check": {"result": "This kind missed most of the marks that were set before it was compared with measurements. Only its levels passed. The figures are HSE06's, mostly for Si, Ge and GaN, and no gate oxide or silicon nitride was checked.", "levels": "Passed in HSE06 and DD-r²SCAN, and missed in the other two. 55 of 57 were found, and missed by 0.13 eV on average (10% of the gap), and by up to 0.67. DD-r²SCAN's missed by 0.13, HISS's by 0.18 and r²SCAN's by 0.28. Differences within a host missed by 0.14 eV, which is 90% of their mean size, though those over 0.2 eV had the right sign in 93% of pairs. The only three in oxides (Ga₂O₃ and ZnO) were all about 0.4 eV too shallow (34 to 71% of their depth). HSE06's gaps of GaN and AlN are 8% too narrow, and the other hybrids' 5 to 16% too wide. Oxides' gaps may be further off.", "relaxation_energies": "Missed. 20 were too large by 0.17 eV on average (53% of the measured mean), as an offset and not a factor, and the other hybrids' were larger still. In GaN about 0.07 eV of that comes from how the measured ones are defined. Changes within a host were good to 28%, and those over 0.1 eV had the right sign in 96% of pairs. Ten phonon energies were 37% too low, largely as they leave out the ions beyond the cell.", "light": "Missed. All 16 energies were too low, by 0.45 eV on average (17%; DD-r²SCAN's missed by 12% and HISS's by 11%) and by up to 1.3 in ZnO, though changes over 0.2 eV within a host all had the right sign. Ten widths in GaN were within 11% on average, but their order was unreliable.", "cross_sections": "Missed badly. 30 of 44 got a value. The 16 that release under three times their relaxation energy were off by a median factor of 10, and by up to 10⁵. The other 14 were off by a median factor of about 6,000, and by up to 10¹⁰ or more, nearly all too low, as were all 7 at attractive centres.", "barriers": "Missed. The cross-sections' own had a value for only 11, which missed by 0.02 eV on average, or as much as their size. Of the 16 classical barriers on the curves, 8 were under 0.1 eV, and the rest were 0.12 to 2.3 eV. So a high barrier or a small cross-section here doesn't show that the real capture is slow."}, "known_error": "A random sample, of 69 levels of 25 defects, was repeated in HSE06 in a cell about twice as large, at one k-point. In gaps over 2 eV the levels moved by 0.3% of the gap on average, the relaxation energies by 1.5% of their mean and the barriers by 5% of theirs. In narrower gaps those were 1.3%, 7% and 27%, the last mostly in a few cases. Cross-sections typically moved under twofold, but at worst by over 10⁵ (in Ge). By the later, fuller set of those repeats, about one in nine distances between the minima, and one in seven Huang–Rhys factors, moved by 10% or more. Searching 26 crossings in all coordinates changed their barriers by about 20% of their mean, and lowered 5 by over 0.1 eV. In a small cell, VASP's HSE06 repeated 172 sums of the two relaxation energies to 0.3% of their mean in the wider gaps, and to 0.5% in the narrower. In one more it ended in another electronic state, and was 55% higher. A barrier that rests on an extended curve is rough. Searching 47 defects again, with three times the random moves, found a state that was over 0.1 eV lower at 5 of their 154 stable charges (3%), all in oxides.", "definitions": "Q is the mass-weighted distance along the straight line from the higher charge's minimum (x = 0) to the lower's (x = 1). A charge's relaxation energy is its energy at the other's structure above its own minimum. Its phonon energy is from the cell's curvature along Q about that minimum, and its Huang–Rhys factor counts the phonons in its relaxation. A barrier on the curves is the least classical energy at which the two states meet, with the carrier at its band's edge. Tunnelling or a crossing off the line can make a real activation energy far lower, and a repulsive centre's field adds to it. Marcus's is (released − λ)²/4λ, for the mean relaxation energy λ, where the two are within twofold. A capture is inverted if it releases more than the final charge's relaxation energy. Light's energies are vertical ones, between the level and that band's edge. They're given where they lie in the gap and both charges keep the carrier on the defect, and don't show that it glows. A width is at half height, for a Gaussian. It takes one vibration along the line for all those in the cell, and so is narrower than they would give wherever soft and stiff ones both take part. A cross-section is for direct capture by many phonons alone, into one final structure, and is the coefficient over √(3kT/m), with the density-of-states mass. It leaves out capture through excited or hydrogen-like states, other vibrations, Auger capture and light, so a real one can be far larger. The carrier is taken to be in its band, though many oxides trap holes by themselves. A host's atom between the sites, with an empty site beside it, has sometimes just swung aside by about 1 Å, with its bonds whole. A small v is a vacancy.", "notes_with_values_in_HSE06_unless_they_name_another_method": ["Some of these results are doubtful; see the notes after them."], "band_gap_eV": {"HSE06": 5.77, "DD-r²SCAN": 6.95, "HISS": 6.62, "r²SCAN": 4.99}, "level_above_valence_band_eV": {"HSE06": 3.81, "DD-r²SCAN": 4.41, "HISS": 4.35, "r²SCAN": 3.18}, "distance_between_the_minima_u½Å": {"HSE06": 4.33, "DD-r²SCAN": 4.54, "HISS": 4.46, "r²SCAN": 4.25}, "longest_move_of_an_atom_Å": {"HSE06": 0.65, "DD-r²SCAN": 0.68, "HISS": 0.67, "r²SCAN": 0.65}, "part_of_each_relaxation_energy_from_ions_beyond_the_cell_eV": 0.21, "states": [{"charge": -1, "net_spin_μB": 1, "structure_in_HSE06": "One N lies between the sites, with 1 C at 1.47 Å and 1 Si at 1.90 Å. One C lies 0.35 Å from a 3-fold site of N, with 1 N at 1.47 Å and 3 Si at 1.84 to 1.85 Å. Those two atoms are 1.47 Å apart.", "relaxation_energy_eV": {"HSE06": 1.73, "DD-r²SCAN": 1.83, "HISS": 1.8, "r²SCAN": 1.65}, "phonon_energy_meV": {"HSE06": 42, "DD-r²SCAN": 42, "HISS": 42, "r²SCAN": 42}, "Huang_Rhys_factor": {"HSE06": 38.0, "DD-r²SCAN": 41.0, "HISS": 40.0, "r²SCAN": 36.0}}, {"charge": -2, "net_spin_μB": 0, "structure_in_HSE06": "One N lies between the sites, with 1 C at 1.56 Å and 2 Si at 1.69 to 2.07 Å. One Si lies between the sites, with 4 N at 1.69 to 1.77 Å. One C lies on a 3-fold site of N, with 1 N at 1.56 Å and 3 Si at 1.78 to 1.81 Å. A 4-fold site of Si is empty, 2.69 Å from the N, 1.00 Å from the Si and 3.16 Å from the C.", "relaxation_energy_eV": {"HSE06": 0.94, "DD-r²SCAN": 1.07, "HISS": 1.11, "r²SCAN": 0.9}, "phonon_energy_meV": {"HSE06": 28, "DD-r²SCAN": 31, "HISS": 30, "r²SCAN": 28}, "Huang_Rhys_factor": {"HSE06": 28.0, "DD-r²SCAN": 30.0, "HISS": 31.0, "r²SCAN": 26.0}}], "electron_capture": {"reaction": "C_i(-1) + e⁻ → C_i(-2)", "centre": "repulsive", "energy_released_eV": {"HSE06": 1.96, "DD-r²SCAN": 2.54, "HISS": 2.28, "r²SCAN": 1.81}, "Marcus's_barrier_eV": {"HSE06": 0.07, "DD-r²SCAN": 0.2, "HISS": 0.12, "r²SCAN": 0.06}, "emitted_light_eV": {"HSE06": 1.02, "DD-r²SCAN": 1.47, "HISS": 1.17, "r²SCAN": 0.91}, "its_width_at_0_K_eV": {"HSE06": 0.44, "DD-r²SCAN": 0.44, "HISS": 0.44, "r²SCAN": 0.43}, "absorbed_light_that_frees_the_carrier_eV": {"HSE06": 3.69, "DD-r²SCAN": 4.37, "HISS": 4.08, "r²SCAN": 3.45}, "doubts_on_the_cross_section": "The coupling along the line is very weak, as it is where symmetry forbids it, so other vibrations, or a band just past the edge, may carry the capture.", "direct_multiphonon_cross_section_at_300_K_cm²": {"HSE06": "under 1e-24", "DD-r²SCAN": "under 1e-24", "HISS": "under 1e-24", "r²SCAN": 3.2e-24}, "in_HSE06": {"coupling_eV_per_u½Å": 0.0002, "coupling_taken_at": "C_i(-2)", "Sommerfeld_factor_at_300_K": 0.0019}}, "hole_capture": {"reaction": "C_i(-2) + h⁺ → C_i(-1)", "centre": "attractive", "energy_released_eV": {"HSE06": 3.81, "DD-r²SCAN": 4.41, "HISS": 4.35, "r²SCAN": 3.18}, "barrier_rests_on_an_extended_curve_in": "HSE06, DD-r²SCAN, HISS and r²SCAN", "Marcus's_barrier_eV": {"HSE06": 1.15, "DD-r²SCAN": 1.51, "HISS": 1.43, "r²SCAN": 0.72}, "emitted_light_eV": {"HSE06": 2.08, "DD-r²SCAN": 2.58, "HISS": 2.54, "r²SCAN": 1.54}, "its_width_at_0_K_eV": {"HSE06": 0.55, "DD-r²SCAN": 0.56, "HISS": 0.56, "r²SCAN": 0.52}, "absorbed_light_that_frees_the_carrier_eV": {"HSE06": 4.74, "DD-r²SCAN": 5.48, "HISS": 5.46, "r²SCAN": 4.08}, "doubts_on_the_cross_section": "With the coupling at C_i(-2) instead, HSE06 gives 1e-22 cm². An attractive centre often captures much faster through its hydrogen-like states.", "direct_multiphonon_cross_section_at_300_K_cm²": {"HSE06": 2.3e-21, "DD-r²SCAN": "under 1e-24", "HISS": 3.3e-24, "r²SCAN": 3.5e-18}, "in_HSE06": {"coupling_eV_per_u½Å": 0.023, "coupling_taken_at": "C_i(-1)", "Sommerfeld_factor_at_300_K": 41.0, "coefficient_at_300_K_cm³_per_s": 2.7e-14, "cross_section_cm²": {"150 K": 8.4e-22, "450 K": 8.5e-21}, "its_activation_energy_near_300_K_eV": 0.06}}, "agreement_between_methods": {"the_level_lies": {"in the gap's upper half": "HSE06, DD-r²SCAN, HISS and r²SCAN"}, "the_lower_barrier_on_the_curves_is": {"the electron's": "HSE06, DD-r²SCAN, HISS and r²SCAN"}, "the_electron's_capture_is": {"inverted": "HSE06, DD-r²SCAN, HISS and r²SCAN"}, "the_hole's_capture_is": {"inverted": "HSE06, DD-r²SCAN, HISS and r²SCAN"}, "range_of_λ_among_the_hybrids_as_percent_of_its_mean": 9}, "atoms_in_HSE06": {"orbital_that_takes_the_carrier": "By Löwdin's projections at x = 0.5 and one k-point, which can make like atoms differ, it has 75% on N1 (mostly p), and 1% on the half of the atoms that is furthest from the defect.", "bonds_and_near_distances_that_change_most_Å_from_-1_to_-2": ["Si4–N2 1.944 → 2.789", "N1–Si1 2.573 → 2.070", "N1–Si4 1.899 → 1.687", "N1–C1 1.465 → 1.564", "Si6–N2 1.709 → 1.630", "Si5–N2 1.710 → 1.633"], "columns": "atom | place at x = 0, in Å from the defect's middle | move to x = 1, in Å | moments at x = 0 and 1, in μB | Bader charges likewise", "nearest_atoms": ["N1 | 0.73 0.10 0.00 | -0.11 -0.42 0.00 | 0.69 0.00 | -1.09 -1.66", "C1 | -0.73 -0.10 0.00 | -0.21 0.01 0.00 | 0.06 0.00 | -1.90 -2.10", "Si1 | -0.85 -1.93 0.00 | 0.09 0.07 0.00 | 0.01 0.00 | 3.11 3.15", "Si2 | -1.12 0.85 -1.54 | -0.04 -0.02 -0.01 | 0.04 0.00 | 3.11 3.12", "Si3 | -1.12 0.85 1.54 | -0.04 -0.02 0.01 | 0.04 0.00 | 3.11 3.12", "Si4 | 1.05 1.97 0.00 | -0.03 -0.65 0.00 | 0.03 0.00 | 3.17 3.17", "N2 | 1.30 3.90 0.00 | 0.04 0.19 0.00 | 0.00 0.00 | -2.34 -2.30", "Si5 | -0.02 4.99 0.00 | 0.02 0.04 0.00 | 0.00 0.00 | 3.18 3.18", "Si6 | 2.85 4.60 0.00 | 0.00 0.08 0.00 | 0.00 0.00 | 3.17 3.18"]}, "curves_in_HSE06": {"columns": "x | Q in u½Å | the cell's energy in eV above its own minimum, of C_i(-1) | of C_i(-2). Brackets mark a point that the curve leaves out, as one charge's electrons are changing their state there or before it, and a dash one that wasn't obtained.", "points": ["-0.56 | -2.41 | 2.682 | 4.189", "-0.45 | -1.95 | 1.466 | 2.846", "-0.33 | -1.43 | 0.643 | 1.867", "-0.23 | -0.99 | 0.267 | 1.353", "0.00 | 0.00 | 0.000 | 0.730", "0.17 | 0.72 | 0.082 | 0.516", "0.33 | 1.44 | 0.270 | 0.373", "0.50 | 2.16 | 0.514 | 0.250", "0.67 | 2.89 | 0.796 | 0.135", "0.83 | 3.61 | 1.124 | 0.041", "1.00 | 4.33 | 1.519 | 0.000", "1.32 | 5.73 | 2.585 | 0.247", "1.49 | 6.43 | (3.199) | 0.636", "1.68 | 7.27 | – | 1.440", "1.87 | 8.07 | – | 2.647"]}, "host_crystal": {"primitive_cell_Å": ["0.0000 0.0000 -2.9061", "3.8027 -6.5865 0.0000", "-7.6055 0.0000 0.0000"], "supercell_matrix": [[0, 2, 1], [0, 1, -1], [-4, -1, 0]], "nearest_image_Å": 13.2, "means_over_directions_in_r²SCAN": {"optical_permittivity": 4.02, "static_permittivity": 7.75, "mean_longitudinal_optical_phonon_meV": 130}, "masses_of_one_band_and_valley_in_HSE06": {"electron": {"density_of_states": 0.71, "harmonic_mean": 0.47}, "hole": {"density_of_states": 1.0, "harmonic_mean": 0.96}}}, "notes_on_the_results": {"notes_with_values_in_HSE06_unless_they_name_another_method": ["In C_i(-1) the added C has taken a site of N, and the atom between the sites is the N that it ousted.", "This C_i(-2) lies 0.42 eV above the lowest that was found at that charge, and so is metastable. The level between the two charges' lowest states is at 3.38 eV from the valence band's edge.", "In HSE06, DD-r²SCAN, HISS and r²SCAN an atom moves by over 0.6 Å, so one straight vibration describes the change only roughly."]}, "run_times": ["HSE06 relaxation and search for lower electronic states in our DFT code, 3 runs (169 atoms): 16 to 23 s each on one H200.", "HSE06 relaxation and search for lower electronic states in our DFT code (169 atoms): 16 s on one H100.", "HSE06 in our DFT code: both charges' relaxations, the points of both curves, and the searches for lower electronic states (169 atoms): 118 s on one H200.", "HSE06 relaxation of the perfect supercell, and band edges in the primitive cell, in our DFT code (168 atoms): 27 s on one H200.", "HSE06 electron–phonon couplings with the band edges in our DFT code (169 atoms): 82 s on one H200.", "DD-r²SCAN in our DFT code: both charges' relaxations, the points of both curves, and the searches for lower electronic states (169 atoms): 158 s on one H200.", "DD-r²SCAN relaxation of the perfect supercell, and band edges in the primitive cell, in our DFT code (168 atoms): 17 s on one H200.", "HISS in our DFT code: both charges' relaxations, the points of both curves, and the searches for lower electronic states (169 atoms): 179 s on one H100.", "HISS relaxation of the perfect supercell, and band edges in the primitive cell, in our DFT code (168 atoms): 37 s on one H200.", "r²SCAN in our DFT code: both charges' relaxations, the points of both curves, and the searches for lower electronic states (169 atoms): 429 s on 32 vCPUs (AMD EPYC).", "r²SCAN relaxation of the perfect supercell, and band edges in the primitive cell, in our DFT code (168 atoms): 12 s on 32 vCPUs (AMD EPYC)."]}